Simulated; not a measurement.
{"formula": "IrPd2Pt3", "space_group": "C2/m", "property": "electric field gradients and quadrupole couplings", "method": {"name": "r²SCAN", "program": "our DFT code", "known_error": "These runs use's own PAW data, which differ from the ground state's."}, "notes": ["The gradients are for atoms at rest. Vzz is the tensor's principal value of largest size. A coupling is the size of eQVzz/h, for the isotope's tabulated quadrupole moment Q (Stone, IAEA, INDC(NDS)-0833, 2021). A site's number counts its element's sites in the structure's order.", "Spin–orbit coupling is left out, which can move the gradients at and beside Ir and Pt. In our tests it moved some heavy elements' by next to nothing, and Bi's in Bi₂Se₃ by over half."], "caution": "Some of these results are doubtful; see the notes after them.", "values": {"sites": {"Ir": {"Vzz_1e21_V_per_m2": -2.91, "asymmetry": 0.04, "Vzz_axis": "at 35° to its shortest bond (to Pt)", "isotope": "191Ir", "quadrupole_coupling_size_MHz": 57.4, "highest_NQR_line_MHz": 28.7}, "Pd1": {"Vzz_1e21_V_per_m2": -3.86, "asymmetry": 0.02, "isotope": "105Pd", "quadrupole_coupling_size_MHz": 61.6, "highest_NQR_line_MHz": 18.5}, "Pd2": {"Vzz_1e21_V_per_m2": 1.86, "asymmetry": 0.53, "isotope": "105Pd", "quadrupole_coupling_size_MHz": 29.6, "highest_NQR_line_MHz": 8.46}, "Pd3": {"Vzz_1e21_V_per_m2": 1.72, "asymmetry": 0.43, "isotope": "105Pd", "quadrupole_coupling_size_MHz": 27.4, "highest_NQR_line_MHz": 7.95}, "Pt1": {"Vzz_1e21_V_per_m2": -3.4, "asymmetry": 0.84}, "Pt2": {"Vzz_1e21_V_per_m2": -3.43, "asymmetry": 0.64}}}, "structure": {"cell": {"a": 4.786, "b": 8.291, "c": 9.167, "beta": 99.99}, "sites": [["Ir", "4g", 0, 0.3338, 0], ["Pd", "2a", 0, 0, 0], ["Pd", "2d", 0, 0.5, 0.5], ["Pd", "4h", 0, 0.1655, 0.5], ["Pt", "4i", 0.2529, 0, 0.7519], ["Pt", "8j", 0.2498, 0.3322, 0.7526]], "relaxed_in": "r²SCAN", "starting_structure": "a calculated one from the Alexandria database"}, "ground_state": {"method": "r²SCAN", "program": "our DFT code", "energy_above_hull_meV_per_atom": 51, "magnetic_order": "none"}, "notes_on_the_results": {"notes": ["At Ir, a coarser mesh of k-points changes the gradient by 9%.", "By Löwdin's projections in our DFT code, Ir's d orbitals hold 7.86 electrons, and dxy + dx²−y² − (dxz + dyz)/2 − dz² is 0.00, with z along the axis of Vzz. These counts move charge from anions to cations, so they compare only between sites with like neighbours, and to about 0.03 electron. A positive imbalance makes Vzz more positive, but uneven p orbitals, which aren't counted, often outweigh it.", "The gradient at Pd1, Pd2, Pd3, Pt1 and Pt2 is what is left of large parts that cancel. In our repeats of gradients over 0.3 × 10²¹ V/m² that passed our other checks, our DFT code's and VASP's sizes differed by over a quarter at 3 of 36 sites of Pd.", "The gradient at Ir is less sure than the known error says.", "At Pd1, Pd2, Pd3, Pt1 and Pt2, a coarser mesh of k-points may change the gradient by up to a quarter, or by 0.04 × 10²¹ V/m² where it is small.", "We haven't compared a gradient at Pt1 and Pt2 with measurement, so the known error doesn't cover it.", "Where the asymmetry is near 1, Vzz's sign and axis say little."]}, "run_times": {"this_property": ["Our DFT code, r²SCAN single point with electric field gradients (12 atoms, 1,183 k-points): 1.8 min on 16 vCPUs (Intel Xeon).", "Our DFT code, r²SCAN single point with electric field gradients on a coarser k-mesh as a check (12 atoms, 540 k-points): 58 s on 4 vCPUs (Intel Xeon).", "Our DFT code, r²SCAN single point (12 atoms, 512 k-points): 1.9 min on 16 vCPUs (Intel Xeon).", "Together these used 62 vCPU-minutes."]}}